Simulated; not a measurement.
{"formula": "HoOs2", "space_group": "P6_3/mmc", "property": "Mössbauer parameters", "of": {"nucleus": "189Os"}, "method": {"name": "r²SCAN", "program": "our DFT code", "known_error": "These runs use's own PAW data, which differ from the ground state's."}, "notes": ["The parameters are for atoms at rest. Velocities are for the γ ray of 36.2 keV. The coupling is eQVzz, for the ground level's tabulated quadrupole moment Q of +860 mb (Stone, IAEA, INDC(NDS)-0833, 2021). A site's number counts its element's sites in the structure's order.", "The isomer shift is against a source of ¹⁸⁹Ir, from the density at the nucleus by a straight line that is fitted to the measured shifts of 5 sites. So few sites, none of them in an alloy, make the known error itself unsure, and three of them are complex ions, which we calculated in salts of our own choice. We haven't compared this nucleus's calculated couplings with measured ones. Any hyperfine field from the 4f moments of Ho is left out.", "Spin–orbit coupling is left out, which can move the gradients at and beside Os. In our tests it moved some heavy elements' by next to nothing, and Bi's in Bi₂Se₃ by over half.", "The remaining notes are on the crystal's structure and ground state.", "Ho is calculated as trivalent, with its 4f electrons held in the core, so their moment and levels are left out. Its PAW file is pslibrary's, regenerated with an added f projector that was set by agreement with VASP.", "The ground state's values with spin–orbit coupling are our DFT code's without it, plus the changes that VASP finds in r²SCAN, since our DFT code can't add it with our PAW files that hold 4f electrons in the core."], "caution": "The crystal's structure or ground state is in some doubt; see the notes after the results.", "structure": {"cell": {"a": 5.255, "c": 8.858}, "sites": [["Ho", "4f", "1/3", "2/3", 0.0656], ["Os", "2a", 0, 0, 0], ["Os", "6h", 0.8285, 0.657, 0.25]], "relaxed_in": "r²SCAN", "starting_structure": "a calculated one from the Materials Project"}, "values": {"sites": {"Os1": {"isomer_shift_mm_per_s": -1.05, "quadrupole_coupling_mm_per_s": -15.82, "Vzz_1e21_V_per_m2": -22.2, "asymmetry": 0, "Vzz_axis": "along c"}, "Os2": {"isomer_shift_mm_per_s": -1.6, "quadrupole_coupling_mm_per_s": -10.62, "Vzz_1e21_V_per_m2": -14.9, "asymmetry": 0.24, "Vzz_axis": "at right angles to c"}}, "mean_isomer_shift_mm_per_s": -1.46}, "ground_state": {"method": "r²SCAN", "program": "our DFT code", "energy_above_hull_meV_per_atom": 0, "magnetic_order_without_4f_moments": "none"}, "notes_on_the_results": {"notes": ["At Os2, a coarser mesh of k-points changes the quadrupole coupling by 0.56 mm/s.", "By Löwdin's projections in our DFT code, Os1's d orbitals hold 6.99 electrons, and dxy + dx²−y² − (dxz + dyz)/2 − dz² is +0.19, with z along the axis of Vzz; Os2's d orbitals hold 6.93 electrons, and dxy + dx²−y² − (dxz + dyz)/2 − dz² is +0.22, with z along the axis of Vzz. These counts move charge from anions to cations, so they compare only between sites with like neighbours, and to about 0.03 electron. A positive imbalance makes Vzz more positive, but uneven p orbitals, which aren't counted, often outweigh it.", "The remaining notes are on the crystal's structure and ground state.", "Learned potentials relaxed some other structures of this formula and put them higher, and DFT didn't calculate them, so one may still be lower."]}, "run_times": {"this_property": ["Our DFT code, r²SCAN single point with electric field gradients (12 atoms, 1,008 k-points): 94 s on 4 vCPUs (Intel Xeon).", "Our DFT code, r²SCAN single point with electric field gradients on a coarser k-mesh as a check (12 atoms, 600 k-points): 43 s on 4 vCPUs (Intel Xeon).", "Our DFT code, r²SCAN single point (12 atoms, 600 k-points): 30 s on 4 vCPUs (AMD EPYC).", "Together these used 11 vCPU-minutes."]}}